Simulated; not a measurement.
{"formula": "RbKAgF6", "space_group": "Cm", "property": "Bader charges", "method": {"name": "r²SCAN, with Bader's analysis of the density", "program": "our DFT code", "known_error": "In our tests on over 100 crystals, our DFT code's and VASP's mean charges of an element differed by 0.01 e in the median, and by about 0.3 e at most, in perchlorates, where our DFT code's match a calculation with all the electrons."}, "notes": ["Sites are numbered by element in the order of the structure's list, and are given only where an element's atoms differ by 0.05 e or more.", "A Bader charge is not an oxidation state: in a salt it's usually smaller, and in an alloy it also counts how the atoms share the space.", "Our own script averages the atoms' charges, and gives any maximum of the density on a bond between two like atoms of a non-metal or metalloid to those atoms.", "The remaining notes are on the crystal's structure and ground state.", "r²SCAN can choose the wrong magnetic order, or give one to a crystal that really has none."], "caution": "The crystal's structure or ground state is in some doubt; see the notes after the results.", "values": {"mean_charges_e": {"Rb": 0.92, "K": 0.92, "Ag": 1.77, "F": -0.6}, "charges_of_unlike_sites_e": {"F1": -0.66, "F2": -0.65, "F3": -0.58, "F4": -0.58}, "mean_basin_volumes_Å3": {"Rb": 23.0, "K": 19.3, "Ag": 11.0, "F": 14.7}}, "structure": {"cell": {"a": 10.416, "b": 5.764, "c": 4.718, "beta": 90.13}, "sites": [["Rb", "2a", 0, 0, 0], ["K", "2a", 0.3441, 0, 0.5614], ["Ag", "2a", 0.6709, 0, 0.2842], ["F", "2a", 0.4946, 0, 0.0638], ["F", "2a", 0.844, 0, 0.5115], ["F", "4b", 0.0966, 0.259, 0.5138], ["F", "4b", 0.2466, 0.2573, 0.0585]], "relaxed_in": "r²SCAN", "starting_structure": "a calculated one from the Alexandria database"}, "ground_state": {"method": "r²SCAN", "program": "our DFT code", "energy_above_hull_meV_per_atom": 4, "magnetic_order": "antiferromagnetic"}, "notes_on_the_results": {"notes": ["The remaining notes are on the crystal's structure and ground state.", "Without a U, the gap in r²SCAN of a compound with moments on an open d shell can be several times too narrow."]}, "run_times": {"this_property": ["Our DFT code, r²SCAN single point with Bader charges (18 atoms, 128 k-points, spin-polarised): 54 s on 16 vCPUs (Intel Xeon)."]}}